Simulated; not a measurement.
{"formula": "K2AcNpO6", "space_group": "P2_1/c", "property": "refractive index and optical absorption", "method": {"name": "r²SCAN with spin–orbit coupling, by independent particles, with the shift that would give HSE06's gap without the coupling, and without excitons, local fields or phonons", "program": "dft", "known_error": "In our tests it missed 15 measured gaps of compounds of Tl, Pb or Bi by 0.4 eV on average, mostly too low, and eight refractive indices were 4% too high."}, "notes": ["Each transition is smeared by 0.1 eV, which limits how well an onset is placed.", "The remaining notes are on the crystal's structure and ground state.", "Where empty 5f levels set the gap, that in r²SCAN can be far narrower than a hybrid functional's, and we haven't tested it against measurement.", "With spin–orbit coupling a gap in r²SCAN is usually too narrow, so it needn't be nearer the real one than the gap without."], "caution": "Some of these results are doubtful; see the notes after them.", "structure": {"cell": {"a": 6.25, "b": 6.258, "c": 10.816, "beta": 125.13}, "sites": [["K", "4e", 0.2542, 0.0201, 0.7504], ["Ac", "2a", 0, 0, 0], ["Np", "2d", 0.5, 0, 0.5], ["O", "4e", 0.2148, 0.013, 0.2762], ["O", "4e", 0.2759, 0.6935, 0.0307], ["O", "4e", 0.3423, 0.2435, 0.033]], "relaxed_in": "r²SCAN", "starting_structure": "a calculated one from the Alexandria database"}, "values": {"refractive_index_at_long_wavelengths": 1.97, "electronic_permittivity": 3.86, "refractive_index_at_589_nm": 2.03, "birefringence_at_long_wavelengths": 0.003, "birefringence_at_589_nm": 0.002, "abbe_number": null, "onset_of_direct_absorption_at_1_per_μm_eV": 2.96, "onset_above_band_gap_eV": 0.4, "onset_of_direct_absorption_at_10_per_μm_eV": 4.52, "direct_absorption_at_589_nm_per_μm": 0, "efficiency_of_an_ideal_solar_cell_0.5_μm_thick_by_direct_absorption_percent": 5.2}, "ground_state": {"method": "r²SCAN", "program": "dft", "energy_above_hull_meV_per_atom": 27, "magnetic_order": "none"}, "notes_on_the_results": {"notes": ["Every transition is moved up by 1.74 eV, which without the coupling would make the least direct gap 3.04 eV, as in HSE06. The coupling narrows r²SCAN's least direct gap by 0.46 eV, to 0.84 eV, which the shift makes 2.58 eV. It narrows r²SCAN's band gap by 0.48 eV, and the same change turns the 3.04 eV in HSE06 into 2.56 eV.", "Direct absorption that is under 1 per μm, but can still matter in a thick piece, begins at the least direct gap of 2.58 eV.", "The polarisations' onsets lie close together: their spread, from where one reaches 1 per μm to where all do, is 0.05 eV.", "Up to 10 eV, the mean ε₂, smoothed by 0.1 eV, has 5 peaks, of which the lowest in energy and the most prominent are 0.71 at 3.6 eV, 5.1 at 4.8 eV, 2.8 at 6.2 eV and 5.2 at 7.3 eV.", "The mean index rises by 0.0622 from 656 to 486 nm, for an Abbe number of 16.6, which doesn't count, since the crystal absorbs at or near those wavelengths.", "Sunlight (AM1.5G) offers 5.5 mA/cm² above the band gap of 2.56 eV, of which a film 500 nm thick on a mirror, with no reflection at its front, absorbs 2.5. With only the radiative loss of a perfect absorber with that gap, a film's efficiency would be 5.2%. That is as uncertain as the absorption near the edge.", "Without the coupling, by the same functional and shift, absorption would reach 1 per μm at 4.07 eV, which is 1.03 eV above its band gap of 3.04 eV; the index at 589 nm would be 2.03; the Abbe number would be 20.7; a film's efficiency would be 0.2%.", "With an empty 5f shell, the real absorption can begin far under HSE06's gap. UO₃'s begins about 1 eV under it (Wei et al., Chem. Sci. 16, 6744, 2025), and uranyl salts absorb from 2.5 eV (Skrodzki et al., Sci. Rep. 8, 11629, 2018), though our HSE06 gives UO₂F₂ a gap of 5.0 eV. The shift exceeds the unshifted direct gap with the coupling, so the strength of the absorption near the edge is uncertain. r²SCAN misplaces the f levels of Np, so the transitions from or to them are unreliable."]}, "run_times": {"this_property": ["r²SCAN single point (20 atoms, 36 k-points): 16 s on 4 vCPUs (AMD EPYC).", "HSE06 single point with band energies (20 atoms, 40 k-points, bands at 4 k-points): 7.1 min on 32 vCPUs (Intel Xeon).", "r²SCAN+SOC single point with band energies (20 atoms, 36 k-points, with a search for the band edges over many further k-points): 19 min on 16 vCPUs (Intel Xeon).", "r²SCAN+SOC single point with independent-particle optics (20 atoms, 96 k-points, 768-point k-mesh for the optics, 236 empty bands): 66 min on 32 vCPUs (Intel Xeon).", "r²SCAN single point with independent-particle optics (20 atoms, 96 k-points, 768-point k-mesh for the optics, 118 empty bands): 7.4 min on 16 vCPUs (Intel Xeon).", "r²SCAN single point with independent-particle optics (20 atoms, 60 k-points, 118 empty bands, k·p interpolation between the k-points): 20 min on 4 vCPUs (AMD EPYC).", "Together these used 47 vCPU-hours."]}}